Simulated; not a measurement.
{"formula": "CaIn2HfO6", "space_group": "R3", "property": "band gap under pressure", "method": {"name": "r²SCAN, from cells of slightly less and more volume with the shape and atoms relaxed, at 0 K", "program": "dft", "known_error": "In our tests of r²SCAN on nine mostly stiff crystals without moments, the gap's dE/d ln V was on average 1.0 eV from the measured one and its dE/dP 7 meV per GPa, though a soft crystal's error per GPa can be many times that."}, "notes": ["The slopes leave out spin–orbit coupling, which can change them.", "The remaining notes are on the crystal's structure and ground state.", "The gap in r²SCAN is typically 20 to 30% too narrow, by our tests."], "values": {"gap_slope_with_pressure_meV_per_GPa": 41.8, "gap_slope_with_log_volume_eV": -6.54, "least_direct_gap_slope_with_log_volume_eV": -6.38, "hydrostatic_bulk_modulus_GPa": 157}, "structure": {"cell": {"a": 5.548, "c": 14.742}, "sites": [["Ca", "3a", 0, 0, 0], ["In", "3a", 0, 0, 0.2171], ["In", "3a", 0, 0, 0.7197], ["Hf", "3a", 0, 0, 0.5096], ["O", "9b", 0.0146, 0.3564, 0.7832], ["O", "9b", 0.0657, 0.6916, 0.2761]], "relaxed_in": "r²SCAN", "starting_structure": "a calculated one from the Alexandria database"}, "ground_state": {"method": "r²SCAN", "program": "dft", "energy_above_hull_meV_per_atom": 67, "band_gap_eV": 3.24, "band_gap_with_spin_orbit_eV": 3.24, "magnetic_order": "none"}, "notes_on_the_results": {"notes": ["With 2% less and more volume (steps of 0.02 in ln V), and the shape and atoms relaxed, the pressure changes by +3.26 and −3.00 GPa, which is a bulk modulus of 157 GPa. Each 1% of volume changes a by 0.26% and c by 0.49%.", "The r²SCAN gap changes by +130 meV when squeezed and by −131 meV when stretched, so dE/d ln V is −6.54 eV and dE/dP is 41.8 meV per GPa.", "The least direct gap changes by +127 meV when squeezed and by −129 meV when stretched, so its dE/d ln V is −6.38 eV and its dE/dP is 40.8 meV per GPa."]}, "run_times": {"this_property": ["r²SCAN relaxation in a fixed cell, 5 runs (10 atoms, 7×7×7 k-mesh): from 9 s (1 step) to 19 s (5 steps) on 16 vCPUs (AMD EPYC), summing to 71 s.", "r²SCAN single point with band energies, 3 runs (10 atoms, 4×4×4 k-mesh, bands at 54 k-points): 14 to 16 s each on 4 vCPUs (AMD EPYC), summing to 45 s.", "Together these used 22 vCPU-minutes."]}}